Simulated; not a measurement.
{"material": "amorphous Zr₃₈Ta₂₂Hf₂₀Ti₂₀ oxide", "family": "amorphous high-κ oxides", "design": {"base": "Zr", "second": "Ta", "second_percent": 22, "third": "Hf", "third_percent": 20, "fourth": "Ti", "fourth_percent": 20, "nitrogen": 0}, "nominal_atomic_percent": {"Hf": 6.43, "O": 67.85, "Ta": 7.07, "Ti": 6.43, "Zr": 12.22}, "method": "One cell of this glass, which learned potentials quenched from the melt and DFT then relaxed. One cell's values scatter about the glass's. Springs kept the hot anions from pairing. So fast a quench leaves more disorder than a real glass has, and the composition may really crystallise or unmix. VASP then calculated the cells in r²SCAN+rVV10 at one k-point, without spin. A cell counts as relaxed if no force is over 0.15 eV/Å. A learned potential proposes how the ions follow a strain or a field, and directions in which it slides are pinned. That can leave one cell's modulus a fifth too high. The moduli are Voigt's averages, an upper bound. Neighbours are counted within 1.32 times the cation's usual distance to its three nearest anions, and their means are over the cations. The mean bond length averages each kind of bond's median. The formation energy is from the elements' crystals and molecules, whose runs had their own cutoff and k-meshes, with no correction. The electrons' responses are plain r²SCAN's. The spectrum is of independent electrons on a finer mesh, with the empty bands raised by HSE06's shift. Tauc's line is fitted where α is 30,000 to 200,000 per cm, and no gap is given where it ends well below the cells' lowest transitions. The index is at 633 nm, from ε∞ in a finite field, with that spectrum's dispersion.", "check_against_measurements": {"summary": "Against measurements on dense films and bulk glasses of oxides and oxynitrides, this method's mean error, and its root-mean-square error in a change, were: density 1% low and 5% (45 cases); Young's modulus 18% low and 21% (29 cases); index 1% high and 3% (34 cases); dielectric constant κ 3% low and 37% (76 cases); Tauc gap 13% low and 23% (31 cases, and 1 with no value). Over amorphous materials of all sorts, they were 1% high and 2% for 50 bond lengths, and 1% high and 13% for 53 coordination numbers. No formation energy or thermal conductivity was compared.", "properties": {"density": {"bar": "met", "least_change_taken_as_resolved": "12%"}, "Young's modulus": {"bar": "missed, with an error in a change of 21% (23% among films), against a bar of 11% and 64% for predicting no change", "least_change_taken_as_resolved": "26%"}, "refractive index": {"bar": "missed, with an error in a change of 4.1% among films, against a bar of 3.5% and 19% for predicting no change", "least_change_taken_as_resolved": "7%"}, "dielectric constant κ": {"bar": "missed, with an error in a change of 37% (45% among films), against a bar of 15% and 90% for predicting no change", "least_change_taken_as_resolved": "57%"}, "Tauc gap": {"bar": "missed, with an error in a change of 23%, against a bar of 9% and 39% for predicting no change", "least_change_taken_as_resolved": "26%"}, "mean bond length": {"bar": "missed, with an error in a change of 2.7% among films, against a bar of 2% and 22% for predicting no change", "least_change_taken_as_resolved": "4%"}, "mean coordination number": {"bar": "missed, with an error in a change of 13% (15% among films), against a bar of 10% and 69% for predicting no change", "least_change_taken_as_resolved": "17%"}}}, "known_limit": "In the comparison with measurements, five of nine films with much La or Zr had a calculated κ of 1.6 to 1.8 times the measured one, though two of LaLuO₃ had a third too little. So a rise in κ that comes from adding either may not be real.", "atoms_in_the_cell": {"Hf": 6, "O": 68, "Ta": 8, "Ti": 6, "Zr": 12}, "density_g_per_cm3": 6.664, "youngs_modulus_gpa": 124.734, "mean_coordination": 6.062, "mean_bond_length_angstrom": 2.058, "formation_energy_ev_per_atom": -3.437, "static_dielectric_constant": 23.345, "refractive_index": 2.187, "tauc_gap_ev": 4.503, "bulk_modulus_gpa": 106.458, "shear_modulus_gpa": 47.801, "electronic_dielectric_constant": 4.596, "hse06_gap_between_levels_at_gamma_ev": 4.477, "failures": [], "structure_from_the_learned_potential": {"cubic_cell_side_angstrom": 10.787, "positions_angstrom": {"Hf": [[0.504, 10.409, 4.62], [10.677, 5.928, 4.677], [8.994, 3.403, 5.591], [10.455, 8.233, 2.178], [5.725, 0.459, 7.278], [5.107, 5.747, 1.992]], "O": [[9.211, 1.903, 6.862], [7.042, 9.286, 3.49], [9.126, 2.156, 3.991], [6.74, 0.816, 5.45], [3.317, 0.065, 1.929], [1.517, 1.071, 0.431], [10.379, 7.29, 6.184], [7.041, 6.682, 2.07], [3.578, 7.265, 2.011], [6.187, 5.815, 7.18], [7.047, 3.684, 5.706], [1.967, 4.031, 9.566], [5.615, 9.359, 6.502], [10.514, 4.543, 6.206], [2.261, 3.36, 7.018], [4.0, 9.31, 3.961], [0.421, 9.407, 0.63], [3.403, 1.855, 9.271], [1.78, 9.18, 5.667], [7.545, 7.699, 5.786], [10.635, 5.274, 8.818], [1.304, 6.752, 0.263], [1.983, 10.237, 8.992], [4.131, 2.332, 0.919], [0.544, 4.338, 3.332], [5.16, 10.63, 9.196], [9.345, 2.971, 9.662], [3.527, 5.204, 0.522], [5.596, 3.789, 2.736], [7.858, 3.699, 1.345], [2.52, 6.497, 8.563], [9.381, 7.336, 0.753], [4.567, 4.343, 5.594], [5.463, 6.714, 0.16], [4.51, 4.335, 8.588], [10.077, 2.09, 1.327], [8.942, 4.901, 4.091], [9.192, 7.473, 3.645], [1.958, 5.837, 5.556], [10.458, 7.988, 9.029], [9.384, 9.996, 5.352], [3.792, 1.997, 4.088], [1.868, 3.369, 1.322], [5.136, 2.281, 6.78], [9.998, 10.271, 7.935], [6.689, 1.509, 3.007], [7.64, 8.012, 8.387], [7.104, 3.394, 8.475], [4.847, 7.851, 8.782], [0.487, 1.779, 8.672], [0.933, 0.982, 3.086], [8.224, 5.617, 10.008], [3.331, 5.12, 3.219], [5.468, 6.548, 3.98], [9.723, 10.18, 2.733], [7.5, 0.449, 8.435], [10.546, 4.724, 0.765], [9.813, 0.275, 10.294], [3.286, 9.018, 0.237], [5.537, 0.415, 0.825], [7.352, 1.74, 10.745], [4.122, 7.387, 6.122], [1.41, 9.193, 3.02], [3.675, 0.122, 6.722], [5.793, 3.886, 0.013], [0.777, 6.777, 3.003], [7.419, 9.292, 0.115], [1.04, 0.992, 5.846]], "Ta": [[7.291, 7.528, 3.876], [3.788, 3.602, 10.097], [6.116, 2.352, 1.35], [3.63, 9.225, 5.746], [0.275, 9.717, 9.508], [6.04, 7.631, 7.417], [9.255, 1.336, 8.596], [3.771, 5.804, 4.932]], "Ti": [[0.005, 0.444, 1.44], [6.713, 0.007, 10.267], [5.885, 3.987, 7.314], [10.458, 6.271, 10.251], [7.714, 3.894, 10.187], [3.076, 9.023, 2.289]], "Zr": [[9.557, 3.711, 2.488], [8.047, 0.238, 4.055], [1.458, 5.078, 7.594], [3.548, 0.221, 10.605], [1.714, 5.358, 1.819], [3.479, 7.122, 10.191], [9.206, 8.52, 6.999], [2.128, 1.497, 7.426], [0.532, 2.913, 10.486], [7.384, 7.318, 0.063], [2.643, 1.889, 2.505], [5.599, 2.565, 4.603]]}}, "structure_relaxed_by_dft": {"cubic_cell_side_angstrom": 10.752, "positions_angstrom": {"Hf": [[0.503, 10.368, 4.615], [10.661, 5.906, 4.643], [8.941, 3.399, 5.567], [10.457, 8.187, 2.153], [5.699, 0.46, 7.27], [5.145, 5.697, 1.927]], "O": [[9.145, 1.884, 6.81], [7.041, 9.203, 3.475], [9.1, 2.142, 3.975], [6.704, 0.813, 5.453], [3.276, 0.098, 1.942], [1.504, 1.065, 0.412], [10.368, 7.213, 6.192], [7.056, 6.656, 2.01], [3.686, 7.265, 2.235], [6.173, 5.764, 7.191], [6.997, 3.655, 5.726], [1.926, 4.089, 9.499], [5.608, 9.34, 6.484], [10.488, 4.511, 6.158], [2.263, 3.409, 6.963], [3.992, 9.41, 4.02], [0.426, 9.393, 0.634], [3.355, 1.884, 9.277], [1.743, 9.118, 5.671], [7.537, 7.643, 5.772], [10.56, 5.251, 8.771], [1.271, 6.782, 0.282], [2.03, 10.154, 9.013], [4.133, 2.329, 0.945], [0.57, 4.267, 3.287], [5.114, 10.618, 9.188], [9.287, 2.937, 9.605], [3.492, 5.306, 0.503], [5.62, 3.761, 2.777], [7.829, 3.644, 1.342], [2.44, 6.577, 8.47], [9.342, 7.33, 0.73], [4.532, 4.342, 5.574], [5.44, 6.772, 0.143], [4.449, 4.362, 8.626], [10.077, 2.097, 1.294], [8.904, 4.894, 4.057], [9.225, 7.439, 3.644], [1.958, 5.831, 5.467], [10.384, 7.963, 8.99], [9.357, 9.946, 5.352], [3.758, 1.989, 4.107], [1.942, 3.375, 1.182], [5.038, 2.266, 6.781], [10.002, 10.237, 7.894], [6.682, 1.48, 3.011], [7.606, 7.967, 8.385], [6.984, 3.356, 8.488], [4.812, 7.854, 8.688], [0.499, 1.763, 8.611], [0.934, 0.984, 3.082], [8.203, 5.578, 9.973], [3.339, 4.989, 3.127], [5.544, 6.42, 3.963], [9.712, 10.133, 2.73], [7.474, 0.412, 8.404], [10.513, 4.716, 0.753], [9.794, 0.278, 10.253], [3.307, 8.956, 0.309], [5.524, 0.391, 0.884], [7.254, 1.77, 10.658], [4.163, 7.332, 6.035], [1.426, 9.149, 3.029], [3.655, 0.101, 6.755], [5.728, 3.973, 0.124], [0.811, 6.736, 2.986], [7.438, 9.293, 0.115], [1.055, 0.989, 5.833]], "Ta": [[7.307, 7.43, 3.833], [3.709, 3.614, 10.145], [6.099, 2.34, 1.382], [3.597, 9.178, 5.783], [0.291, 9.674, 9.477], [6.034, 7.592, 7.337], [9.227, 1.295, 8.539], [3.768, 5.774, 4.811]], "Ti": [[0.015, 0.438, 1.44], [6.652, 0.014, 10.251], [5.763, 3.973, 7.33], [10.403, 6.235, 10.217], [7.661, 3.862, 10.145], [3.125, 9.005, 2.349]], "Zr": [[9.519, 3.672, 2.481], [8.004, 0.202, 4.063], [1.42, 5.114, 7.524], [3.501, 0.21, 10.592], [1.703, 5.34, 1.783], [3.464, 7.142, 10.074], [9.198, 8.462, 7.002], [2.17, 1.548, 7.374], [0.516, 2.905, 10.393], [7.366, 7.325, 10.728], [2.624, 1.93, 2.521], [5.58, 2.562, 4.606]]}}, "run_times": ["melt and quench on the learned potential PET-MAD-S 1.6 (with VASP's single points, to correct its pressure), 6 runs (99 to 102 atoms): 8,467 to 10,363 s each on 4 vCPUs (AMD EPYC).", "r²SCAN+rVV10 relaxation in VASP, 6 runs (99 to 102 atoms): 965 to 3,330 s each on 16 vCPUs (AMD EPYC).", "r²SCAN response to a field in VASP, 4 runs (99 to 102 atoms): 1,936 to 3,103 s each on 16 vCPUs (AMD EPYC).", "r²SCAN+rVV10 force constants in VASP, 4 runs (99 to 102 atoms): 523 to 847 s each on 16 vCPUs (AMD EPYC, Intel Xeon).", "r²SCAN+rVV10 elastic constants in VASP, 6 runs (99 to 102 atoms): 1,116 to 2,009 s each on 16 vCPUs (AMD EPYC, Intel Xeon).", "HSE06 levels in VASP, 4 runs (99 to 102 atoms): 217 to 370 s each on 16 vCPUs (AMD EPYC, Intel Xeon).", "r²SCAN optical spectrum in VASP, 4 runs (99 to 102 atoms): 665 to 1,601 s each on 16 vCPUs (AMD EPYC, Intel Xeon).", "r²SCAN response to a field in VASP (again, by damped steps, as the Born charges had missed their sum rule) (99 atoms): 2,798 s on 16 vCPUs (AMD EPYC)."]}